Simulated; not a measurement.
{"formula": "Cs2CuCdCl6", "space_group": "I4/mmm", "property": "band gap", "method": {"name": "HSE06, without phonons or spin–orbit coupling", "program": "dft", "known_error": "In our tests on 44 magnetic insulators of 3d metals, HSE06 missed the measured gap, mostly an edge of absorption, by 0.7 eV on average, and was usually too wide."}, "notes": ["Whether the gap is direct is judged in the zone of the magnetic cell, which is twice as large as the crystal's primitive cell and folds its bands.", "The remaining notes are on the crystal's structure and ground state.", "r²SCAN+rVV10 can choose the wrong magnetic order, or give one to a crystal that really has none."], "structure": {"cell": {"a": 7.106, "c": 10.616}, "sites": [["Cs", "4d", 0, 0.5, 0.25], ["Cu", "2a", 0, 0, 0], ["Cd", "2b", 0, 0, 0.5], ["Cl", "4e", 0, 0, 0.268], ["Cl", "8h", 0.2292, 0.2292, 0]], "relaxed_in": "r²SCAN+rVV10", "starting_structure": "a calculated one from the Alexandria database"}, "values": {"band_gap_eV": 2.37, "gap_type": "indirect", "least_direct_gap_eV": 2.53, "sizes_of_the_largest_moments_within_atomic_spheres_μB": {"Cu": 0.66}}, "ground_state": {"method": "r²SCAN+rVV10", "program": "dft", "energy_above_hull_meV_per_atom": 15, "band_gap_eV": 0.78, "magnetic_order": "antiferromagnetic"}, "run_times": {"this_property": ["HSE06 single point with band energies (20 atoms, 16 k-points, bands at 5 k-points, spin-polarised): 73 s on 16 vCPUs (Intel Xeon)."]}}